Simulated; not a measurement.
{"formula": "ZrVAs", "space_group": "I4/mmm", "property": "Bader charges", "method": {"name": "r²SCAN, with Bader's analysis of the density", "program": "our DFT code", "known_error": "In our tests on over 100 crystals, our DFT code's and VASP's mean charges of an element differed by 0.01 e in the median, and by about 0.3 e at most, in perchlorates, where our DFT code's match a calculation with all the electrons."}, "notes": ["A Bader charge is not an oxidation state: in a salt it's usually smaller, and in an alloy it also counts how the atoms share the space.", "Our own script averages the atoms' charges, and gives any maximum of the density on a bond between two like atoms of a non-metal or metalloid to those atoms.", "Electrons between the atoms, as in an electride, count as an atom's unless the density has a maximum there."], "caution": "The crystal's structure or ground state is in some doubt; see the notes after the results.", "structure": {"cell": {"a": 3.769, "c": 14.209}, "sites": [["Zr", "4e", 0, 0, 0.1742], ["V", "4c", 0, 0.5, 0], ["As", "4e", 0, 0, 0.3729]], "relaxed_in": "r²SCAN", "starting_structure": "a calculated one, made by putting other elements into a structure from the Materials Project or the Crystallography Open Database and relaxing it with the learned potential PET-OMat"}, "values": {"mean_charges_e": {"Zr": 1.32, "V": 0.51, "As": -1.83}, "mean_basin_volumes_Å3": {"Zr": 15.4, "V": 12.5, "As": 22.5}}, "ground_state": {"method": "r²SCAN", "program": "our DFT code", "energy_above_hull_meV_per_atom": 0, "magnetic_order": "antiferromagnetic"}, "notes_on_the_results": {"notes": ["The remaining notes are on the crystal's structure and ground state.", "Only some starts reach its moments, and DFT often gives such a metal moments that the real one lacks, so this one's may not be real."]}, "run_times": {"this_property": ["Our DFT code, r²SCAN single point with Bader charges (6 atoms, 1,125 k-points, spin-polarised): 36 s on 16 vCPUs (AMD EPYC)."]}}